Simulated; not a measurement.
{"formula": "C20H20Cl2MnN4O2", "space_group": "P-1", "property": "effective masses", "method": {"name": "r²SCAN+rVV10 without spin–orbit coupling or phonons, as the bare bands' conductivity masses, averaged over each edge's carriers at 300 K", "program": "The DFT code and BoltzTraP2 26.3.1"}, "notes": ["A carrier's mass is the harmonic mean over directions.", "The distance to the next band is the least at one k-point, among the states within 0.1 eV of the edge.", "The moments are held in their order, which a real crystal may have lost at 300 K. Another order, even of nearly the same energy, can halve or double a heavy mass.", "Values are capped at 50 mₑ. A heavier mass is only rough, and the interpolation's noise can make it far too light.", "The remaining notes are on the crystal's structure and ground state.", "Without a U, the gap in r²SCAN+rVV10 of a compound with moments on an open d shell can be several times too narrow.", "r²SCAN+rVV10 can choose the wrong magnetic order, or give one to a crystal that really has none."], "caution": "Some of these results are doubtful; see the notes after them.", "values": {"electron_mass_mₑ": 12, "electron_masses_by_direction_mₑ": {"at 21° from [1−1−1]": 7.8, "at 17° from [111]": 11, "at 10° from [01−1]": 40}, "electron_density_of_states_mass_mₑ": 7.4, "effective_density_of_conduction_states_at_300_K_per_cm3": 5e+20, "distance_to_the_next_conduction_band_of_its_spin_eV": 0.0, "hole_mass_mₑ": "over 50", "hole_masses_by_direction_mₑ": {"at 6° from [11−1]": "over 50", "at 24° from [101]": "over 50", "at 10° from [1−1−1]": "over 50"}, "hole_density_of_states_mass_mₑ": 17, "effective_density_of_valence_states_at_300_K_per_cm3": 1.7e+21, "distance_to_the_next_valence_band_of_its_spin_eV": 0.49}, "structure": {"cell": {"a": 6.654, "b": 8.466, "c": 8.891, "alpha": 83.54, "beta": 75.66, "gamma": 79.24}, "sites": [["N", "2i", 0.0855, 0.8323, 0.8106], ["N", "2i", 0.2703, 0.5634, 0.3043], ["H", "2i", 0.0706, 0.6352, 0.9675], ["H", "2i", 0.1102, 1.0141, 0.6363], ["H", "2i", 0.1787, 0.4346, 0.7708], ["H", "2i", 0.2098, 0.8316, 0.421], ["H", "2i", 0.2191, 0.752, 0.2051], ["H", "2i", 0.2961, 0.2853, 0.6046], ["H", "2i", 0.3548, 0.8793, 0.1146], ["H", "2i", 0.3344, 0.5195, 0.0738], ["H", "2i", 0.3994, 0.1029, 0.3897], ["H", "2i", 0.421, 0.2212, 0.1167], ["Mn", "1a", 0, 0, 0], ["C", "2i", 0.1057, 0.6734, 0.8445], ["C", "2i", 0.1236, 0.8845, 0.66], ["C", "2i", 0.1636, 0.5616, 0.7328], ["C", "2i", 0.179, 0.7821, 0.5405], ["C", "2i", 0.1996, 0.6153, 0.5755], ["C", "2i", 0.2591, 0.5011, 0.4518], ["C", "2i", 0.3033, 0.335, 0.486], ["C", "2i", 0.3282, 0.4631, 0.1904], ["C", "2i", 0.3622, 0.2323, 0.3659], ["C", "2i", 0.3768, 0.2967, 0.2141], ["O", "2i", 0.2159, 0.8495, 0.1314], ["Cl", "2i", 0.3093, 0.1348, 0.8639]], "relaxed_in": "r²SCAN+rVV10", "starting_structure": "a measured one from the Crystallography Open Database"}, "ground_state": {"method": "r²SCAN+rVV10", "program": "dft", "energy_above_hull_meV_per_atom": 184, "magnetic_order": "antiferromagnetic"}, "notes_on_the_results": {"notes": ["Holes: 220 mₑ at 6° from [11−1], 1200 at 24° from [101] and 7400 at 10° from [1−1−1], with a harmonic mean of 540. Their density-of-states mass, with all bands and valleys, is 16.6 mₑ. At the edge's own wavevector, the next band of its spin lies 0.50 eV lower. Among the states within 0.1 eV of the edge, that vertical distance falls to about 0.49 eV.", "The gap of these bands, 1.26 eV, is well under HSE06's, 2.76, so their edges may be other states than the real ones, or have other shapes.", "The magnetic cell is twice as large as the crystal's primitive cell. That folds the bands, so the next band can be the same one, brought from another wavevector.", "The remaining notes are on the crystal's structure and ground state.", "Its volume ends 6% smaller than in the measured structure from which it began. The calculation leaves out thermal and zero-point expansion."], "on_the_method": {"known_error": "We have no test on magnets or on crystals of molecules or on bands as narrow as its electrons' and holes', whose masses depend strongly on the functional, and whose real carriers often hop as small polarons."}}, "run_times": {"this_property": ["r²SCAN+rVV10 single point with band energies, 5 runs (98 atoms, 48 k-points, spin-polarised): from 67 s (bands at 38 k-points) to 4.8 min (bands at 320 k-points) on 16 vCPUs (AMD EPYC), summing to 15 min.", "BoltzTraP2, band interpolation and Boltzmann transport (98 atoms, 12 bands, 360 irreducible k-points): 5 s on 4 vCPUs (Intel Xeon).", "Together these used 4.1 vCPU-hours."]}}